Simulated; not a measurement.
{"formula": "Ca2TiO4", "space_group": "I4/mmm", "property": "Seebeck coefficient against doping and temperature", "of": {"carriers": "electrons"}, "method": {"name": "Boltzmann equation at a constant relaxation time, on HSE06's bands with spin–orbit coupling, as our own script fitted them to its levels and r²SCAN's", "program": "The DFT code and BoltzTraP2 26.3.1", "known_error": "In our only tests with gaps over 1 eV in r²SCAN, on three oxides and TiCoSb, whose gaps reach 2.2 eV, it fell short of all 14 measured coefficients, typically by a third."}, "notes": ["BoltzTraP2 interpolated the bands from 217 k-points that symmetry leaves distinct, and misses further points near the edges by about 1 meV.", "Each mass is that of one parabolic band with as many electrons and the same conductivity or Seebeck coefficient.", "While one sign of carrier conducts, the coefficient depends on how the relaxation time changes with energy, and not on its length. The second set of values has scattering in proportion to the density of states, which in doped crystals missed measurements by more, nearly always falling short, and sometimes had the wrong sign.", "The highest power factor is sought among the dopings of 10¹⁷ to 10²¹ per cm³ that give the coefficient the carriers' own sign, and leave the Fermi level within 0.5 eV of the gap.", "Doping only moves the Fermi level in the static crystal's bands, which is crude at 10²¹ per cm³. Phonon drag and polarons are left out, and whether the crystal can be so doped or so heated isn't calculated.", "The remaining notes are on the crystal's structure and ground state.", "The gap in r²SCAN is typically 20 to 30% too narrow, by our tests."], "caution": "Some of these results are doubtful; see the notes after them.", "values": {"net_doping_per_cm3": [1e+18, 1e+19, 1e+20, 1e+21], "seebeck_coefficient_microvolt_per_K": {"300 K": [-540, -342, -147, -21], "600 K": [-601, -402, -205, -42], "900 K": [-636, -438, -240, -62]}, "seebeck_coefficient_with_scattering_by_density_of_states_microvolt_per_K": {"300 K": [-529, -332, -142, -17], "600 K": [-594, -395, -199, -34], "900 K": [-628, -430, -232, -52]}, "seebeck_coefficient_by_axis_microvolt_per_K": {"a": {"300 K": [-540, -342, -147, -21], "600 K": [-601, -402, -205, -42], "900 K": [-636, -438, -240, -62]}, "c": {"300 K": [-449, -251, -54, 12], "600 K": [-505, -307, -107, -70], "900 K": [-549, -366, -179, -507]}}, "conductivity_over_relaxation_time_1e18_per_ohm_m_s": {"300 K": [0.046, 0.46, 4.5, 39], "600 K": [0.045, 0.44, 4.4, 39], "900 K": [0.043, 0.43, 4.3, 38]}, "conductivity_over_relaxation_time_by_axis_1e18_per_ohm_m_s": {"a": {"300 K": [0.069, 0.69, 6.8, 59], "600 K": [0.067, 0.67, 6.6, 58], "900 K": [0.065, 0.65, 6.4, 57]}, "c": {"300 K": [7.8e-05, 0.00073, 0.004, 0.0031], "600 K": [3.6e-05, 0.00034, 0.0025, 0.0035], "900 K": [2.2e-05, 0.00022, 0.0018, 0.011]}}, "fermi_level_above_the_conduction_band_bottom_eV": {"300 K": [-0.1, -0.04, 0.03, 0.33], "600 K": [-0.25, -0.13, 0.0, 0.33], "900 K": [-0.42, -0.23, -0.04, 0.32]}, "conductivity_mass_in_electron_masses": {"300 K": [0.61, 0.61, 0.62, 0.72], "600 K": [0.63, 0.63, 0.64, 0.73], "900 K": [0.65, 0.65, 0.66, 0.74]}, "seebeck_mass_in_electron_masses": {"300 K": [1.4, 1.4, 1.3, 0.68], "600 K": [1.1, 1.1, 1.1, 0.7], "900 K": [1.0, 1.0, 0.97, 0.7]}, "highest_power_factor_over_relaxation_time_1e10_W_per_m_K2_s": {"300 K": 9.9, "600 K": 19, "900 K": 28}, "doping_at_that_power_factor_per_cm3": {"300 K": 8e+19, "600 K": 2e+20, "900 K": 2e+20}, "seebeck_coefficient_at_that_power_factor_microvolt_per_K": {"300 K": -166, "600 K": -169, "900 K": -172}, "gap_of_these_bands_eV": 3.44}, "structure": {"cell": {"a": 3.817, "c": 11.887}, "sites": [["Ca", "4e", 0, 0, 0.3538], ["Ti", "2a", 0, 0, 0], ["O", "4c", 0, 0.5, 0], ["O", "4e", 0, 0, 0.1657]], "relaxed_in": "r²SCAN", "starting_structure": "a calculated one from the Materials Project"}, "ground_state": {"method": "r²SCAN", "program": "dft", "energy_above_hull_meV_per_atom": 43, "magnetic_order": "none"}, "notes_on_the_results": {"notes": ["The bands are r²SCAN's, corrected by a fit to HSE06's own levels at 60 k-points. Near the edges the fit misses a point that is left out of it by about 2 meV, on average.", "The bands have a gap of 3.44 eV, against a gap of 2.35 eV in r²SCAN with spin–orbit coupling.", "Within 0.3 eV of their bottom, the conduction bands have minima at Γ (one valley).", "The values without an axis are for grains of all orientations side by side. It can conduct under 5% as well along c as it does at best, so the coefficient there is of little use.", "The remaining notes are on the crystal's structure and ground state.", "The crystal lies 43 meV per atom above another structure of this formula, one built by analogy with a form of Ca₂GeO₄, in space group Pnma."]}, "run_times": {"this_property": ["r²SCAN+SOC single point with band energies, 3 runs (7 atoms, 100 k-points): from 8 s (bands at 60 k-points) to 12 s (bands at 68 k-points) on 16 vCPUs, summing to 28 s.", "r²SCAN+SOC single point with band energies (7 atoms, 100 k-points, bands at 12 k-points): 9 s on 4 vCPUs (Intel Xeon).", "Gaussian-process model of a hybrid's correction to the bands, 3 runs: 2 s each on 4 vCPUs (AMD EPYC), summing to 6 s.", "HSE06+SOC single point with band energies, 2 runs (7 atoms, 75 k-points, light settings): 25 s (bands at 28 k-points) and 41 s (bands at 20 k-points) on 16 vCPUs.", "BoltzTraP2, band interpolation and Boltzmann transport (7 atoms, 7 bands, 217 irreducible k-points): 8 s on 4 vCPUs (AMD EPYC).", "BoltzTraP2, band interpolation and search for valleys (7 atoms, 7 bands, 217 irreducible k-points): 5 s on 4 vCPUs (AMD EPYC).", "Together these used 27 vCPU-minutes."]}}